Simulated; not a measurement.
{"formula": "C16H14N6O", "space_group": "P-1", "property": "orbital make-up of the electronic states", "method": {"name": "r²SCAN+rVV10, with Löwdin's projections of the states", "program": "our DFT code", "known_error": "In our tests on 61 crystals, our DFT code and VASP agreed within 0.05 eV on a centre and 1 point on a share nine times in ten, but another choice of orbitals often changes a share by 10 to 60% of itself, and typically moves a centre by 0.1 eV, or by 0.3 for an early metal's d and 0.7 for a metal's p."}, "notes": ["Our DFT code projects the states on free atoms' orbitals, made orthogonal by Löwdin's method, and our own script averages over energy, so counts and shares are approximate.", "A shell's centre is the mean energy of the middle 80% of its filled states, over all its element's atoms, and its marks are the means around their 10% and 90% points. Its count includes its share of the bonds, so a formally empty shell has one too.", "Energies are from the valence-band top, and states are counted down to −12 eV. A shell may have gaps between its marks, so its centre is a mean and needn't be a level. Weight in a distant band can pull a mark far out, and the centre too.", "The shares of the highest filled and the lowest empty state are means over any states that are degenerate with them. Those within 0.3 eV can differ, since a flatter band nearby can outweigh that state.", "The rest of the states lies in shells that aren't named, such as most elements' outer s, or in no orbital, as between the atoms.", "The remaining notes are on the crystal's structure and ground state.", "In a crystal of molecules, the gap in r²SCAN+rVV10 was typically 35 to 45% narrower than by G₀W₀ in our tests."], "caution": "Some of these results are doubtful; see the notes after them.", "values": {"filled_shells": {"C 2p": {"electrons_per_atom": 2.8, "centre_eV": -4.94, "lower_mark_eV": -9.7, "upper_mark_eV": -1.0}, "H 1s": {"electrons_per_atom": 0.7, "centre_eV": -6.5, "lower_mark_eV": -10.1, "upper_mark_eV": -4.0}, "O 2p": {"electrons_per_atom": 4.7, "centre_eV": -4.62, "lower_mark_eV": -9.2, "upper_mark_eV": -1.1}, "N 2p": {"electrons_per_atom": 3.2, "centre_eV": -4.76, "lower_mark_eV": -10.2, "upper_mark_eV": -1.2}}, "shares_within_0.3_eV_of_the_valence_band_top_percent": {"C 2p": 69, "O 2p": 26, "N 2p": 3, "the rest": 2}, "shares_within_0.3_eV_of_the_conduction_band_bottom_percent": {"C 2p": 67, "N 2p": 22, "H 1s": 1, "O 2p": 1, "the rest": 9}, "shares_of_the_highest_filled_state_percent": {"C 2p": 69, "O 2p": 26, "N 2p": 3, "the rest": 2}, "shares_of_the_lowest_empty_state_percent": {"C 2p": 64, "N 2p": 21, "O 2p": 2, "H 1s": 2, "the rest": 11}}, "structure": {"cell": {"a": 8.434, "b": 8.546, "c": 10.611, "alpha": 97.58, "beta": 91.41, "gamma": 109.47}, "sites": [["C", "2i", 0.0095, 0.4427, 0.2256], ["C", "2i", 0.0362, 0.6974, 0.7136], ["C", "2i", 0.0364, 0.1764, 0.9196], ["C", "2i", 0.0422, 0.3087, 0.4056], ["C", "2i", 0.1376, 0.5898, 0.2795], ["C", "2i", 0.174, 0.4538, 0.4582], ["C", "2i", 0.176, 0.7413, 0.2104], ["C", "2i", 0.1851, 0.1507, 0.8912], ["C", "2i", 0.2104, 0.1873, 0.7665], ["C", "2i", 0.2208, 0.5929, 0.395], ["C", "2i", 0.2663, 0.0412, 0.3254], ["C", "2i", 0.298, 0.579, 0.0452], ["C", "2i", 0.3862, 0.6211, 0.9405], ["C", "2i", 0.3903, 0.7852, 0.9316], ["C", "2i", 0.4189, 0.1527, 0.3795], ["C", "2i", 0.4687, 0.9375, 0.635], ["H", "2i", 0.0341, 0.8376, -0.003], ["H", "2i", 0.0294, 0.1998, 0.5556], ["H", "2i", 0.0581, 0.5609, 0.8637], ["H", "2i", 0.1367, 0.8109, 0.7551], ["H", "2i", 0.1439, 0.0537, 0.3166], ["H", "2i", 0.2345, 0.4594, 0.5509], ["H", "2i", 0.264, 0.111, 0.9523], ["H", "2i", 0.2653, 0.4675, 0.0896], ["H", "2i", 0.3134, 0.183, 0.7092], ["H", "2i", 0.3216, 0.7052, 0.4366], ["H", "2i", 0.3364, 0.8983, 0.6041], ["H", "2i", 0.439, 0.5432, 0.8794], ["H", "2i", 0.4431, 0.2804, 0.4234], ["H", "2i", 0.4498, 0.866, 0.8637], ["O", "2i", 0.0152, 0.8271, 0.5353], ["N", "2i", 0.0181, 0.7723, 0.184], ["N", "2i", 0.0871, 0.233, 0.7209], ["N", "2i", 0.2508, 0.7124, 0.0907], ["N", "2i", 0.2932, 0.8956, 0.2838], ["N", "2i", 0.3097, 0.8412, 0.023], ["N", "2i", 0.4551, 0.907, 0.3056]], "relaxed_in": "r²SCAN+rVV10", "starting_structure": "a measured one from the Crystallography Open Database"}, "ground_state": {"method": "r²SCAN+rVV10", "program": "our DFT code", "energy_above_hull_meV_per_atom": 283, "magnetic_order": "none"}, "notes_on_the_results": {"notes": ["What a shell has below the lowest energy that is counted, as in the 2s bands of N, O and F, is left out, so its count can be short. That limit may run through a band here, so the marks and centres of H 1s and N 2p may depend on it."]}, "run_times": {"this_property": ["Our DFT code, r²SCAN+rVV10 single point with density of states (74 atoms, 48 k-points, 294-point k-mesh for the density of states): 3.2 min on 16 vCPUs (AMD EPYC)."]}}